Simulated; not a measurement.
{"formula": "Ba2Sr2Pd3", "space_group": "C2/m", "property": "orbital make-up of the electronic states", "method": {"name": "r²SCAN, with Löwdin's projections of the states", "program": "our DFT code", "known_error": "In our tests on 61 crystals, our DFT code and VASP agreed within 0.05 eV on a centre and 1 point on a share nine times in ten, but another choice of orbitals often changes a share by 10 to 60% of itself, and typically moves a centre by 0.1 eV, or by 0.3 for an early metal's d and 0.7 for a metal's p."}, "notes": ["Our DFT code projects the states on free atoms' orbitals, made orthogonal by Löwdin's method, and our own script averages over energy, so counts and shares are approximate.", "A shell's centre is the mean energy of the middle 80% of its filled states, over all its element's atoms, and its marks are the means around their 10% and 90% points. Its count includes its share of the bonds, so a formally empty shell has one too.", "Energies are from the Fermi level, and states are counted down to −12 eV, or −17 for Ba 5p. A shell may have gaps between its marks, so its centre is a mean and needn't be a level. Weight in a distant band can pull a mark far out, and the centre too.", "Densities of states are of both spins, and are converged to about 5%, except beside narrow peaks and in dips. Those at the Fermi level are averaged over about 0.1 eV, so beside a steep edge they take in its tail.", "The rest of the states lies in shells that aren't named, such as most elements' outer s, or in no orbital, as between the atoms. Most metals' empty p shells aren't projected on, so their neighbours' counts and shares take in part of that weight.", "The empty d shells of Ba and Sr are projected on for the shares, and not for the counts.", "The d shells of Ba and Sr are wide enough to take in part of the neighbours' states, so their weight at the Fermi level can be too high.", "These states are calculated without spin–orbit coupling, which would split Ba 5p."], "caution": "The crystal's structure or ground state is in some doubt; see the notes after the results.", "structure": {"cell": {"a": 15.762, "b": 4.739, "c": 6.302, "beta": 95.85}, "sites": [["Ba", "4i", 0.3603, 0, 0.8842], ["Sr", "4i", 0.1124, 0, 0.6128], ["Pd", "2a", 0, 0, 0], ["Pd", "4i", 0.2666, 0, 0.3638]], "relaxed_in": "r²SCAN", "starting_structure": "a calculated one from the Alexandria database"}, "values": {"filled_shells": {"Ba 5p": {"electrons_per_atom": 6.0, "centre_eV": -13.91, "lower_mark_eV": -14.0, "upper_mark_eV": -13.8}, "Pd 4d": {"electrons_per_atom": 9.7, "centre_eV": -2.59, "lower_mark_eV": -3.2, "upper_mark_eV": -2.0}}, "states_at_the_fermi_level_per_eV_per_atom": 0.34, "mean_states_per_eV_per_atom_in_ranges_from_the_fermi_level": {"−1.5 to 0 eV": 0.41, "−0.3 to 0 eV": 0.35, "0 to 0.3 eV": 0.44, "0 to 1.5 eV": 0.75}, "shares_at_the_fermi_level_percent": {"Ba 5d": 31, "Sr 4d": 29, "Pd 4d": 6, "the rest": 34}, "states_at_the_fermi_level_per_eV_per_atom_of_its_element": {"Ba 5d": 0.38, "Sr 4d": 0.35, "Pd 4d": 0.052}}, "ground_state": {"method": "r²SCAN", "program": "our DFT code", "energy_above_hull_meV_per_atom": 78, "magnetic_order": "ferromagnetic", "kind_of_order_is_decided_in_this_method": false}, "notes_on_the_results": {"notes": ["Within 1.5 eV of the Fermi level the density of states, per eV and atom and averaged over about 0.1 eV, is highest (1.31) at +1.40 eV. Within 1.5 eV of the Fermi level it is lowest (0.20) at −1.30 eV.", "The remaining notes are on the crystal's structure and ground state.", "The magnetic order is undecided, since no order with opposed spins was tried. DFT often gives a metal weak moments that the real one lacks, so this one's may not be real."]}, "run_times": {"this_property": ["Our DFT code, r²SCAN single point with density of states, 2 runs (7 atoms, 384 k-points, 2,475-point k-mesh for the density of states, spin-polarised): 2.5 min each on 16 vCPUs (AMD EPYC).", "Of these, the runs added for the analysis of the shells (methods run: r²SCAN) used 40 vCPU-minutes.", "Of these, the runs added for the analysis of the Fermi level (methods run: r²SCAN) used 40 vCPU-minutes.", "A calculation may also rest on runs that weren't added for it."]}}